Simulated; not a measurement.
{"material": "amorphous SiO₂/largely crystalline HfO₂ with an oxide layer of Nb, at 10.9×10¹⁴ cations/cm²", "family": "thinner and thicker dipole layers between amorphous silica and largely crystalline hafnia", "design": {"dopant": "Nb", "codopant": null, "share": 50, "cations": 12}, "added_cations_1e14_per_cm2": {"Nb": 10.88}, "method": "Learned potentials made this structure. NEP89 quenched the two films, and PET-MAD relaxed them, and then, with every mass set to 25 u, melted the middle of the stack at 5000 K, held it at 3200 K for 4.5 ps, cooled it to 1400 K in 9 ps and then to 100 K, and relaxed it. r²SCAN at 500 eV (PAW, Γ point, dipole correction) then relaxed it for up to 12 steps, towards 0.12 eV/Å. Atoms tagged 0 stayed where the potentials put them, and those tagged 2 moved as one body. The undoped stacks' and crystalline oxides' values were calculated beforehand in the DFT code, with the same PAW files. A threshold shift is the vacuum step of a blank, which is the same stack with a layer of HfO₂, less this stack's. The blank's layer has as many cations as this one. What HSE06 adds to the blank is taken from a blank with eight. No cell was tested for whether bonds still join the silica to the hafnia.", "check_against_measurements": "At this dose the method failed its check. With La, Al and Y, mean shifts from the blank were 0.37 V off, where predicting no shift gives 0.29, though the three came out in the measured order. From the stack with no layer, which wasn't the check's zero, they were 0.20 V off. The measured values were interpolated or scaled from other doses, and the other elements and quantities are unchecked at this one. No measured shift was compared for Nb.", "limits": "There is no silicon channel, gate metal or fixed charge, and the layer was put at the interface by hand. The potentials have no explicit long-range electrostatics. PET-MAD's energies favour large dipoles more than r²SCAN's do, so it probably exaggerates differences between layers. The slab's free faces can set its gap. The melt's height is fixed by an assumed volume for each oxide, which the added thickness mostly repeats.", "note": "This is one small glass. Its step scatters from glass to glass by 0.6 to 1.2 V, depending on the layer, so only the mean of many is a prediction. A state's shares are as the DFT code divides it among the atoms, and another division would give other shares.", "zero_of_the_shifts": "The blank only adds HfO₂ to HfO₂, which should shift nothing, yet its vacuum step lies 0.41 ± 0.05 V from that of the stack with no layer, for an unknown cause. So the zero of these shifts is unsure by about that much, and those from the blank were mostly more negative than the measured ones.", "threshold_shift_of_all_cells_V": {"mean": -0.447, "standard_error": 0.063, "cells": 127, "mean_from_the_stack_with_no_layer": -0.03}, "r2SCAN": {"vacuum_step_hafnia_less_silica_eV": -1.52, "slab_gap_eV": 2.883, "highest_filled_state_shares": {"O": 0.96, "Si": 0.0, "Hf": 0.04, "Nb": 0.0}, "lowest_empty_state_shares": {"O": 0.32, "Si": 0.0, "Hf": 0.02, "Nb": 0.66}, "threshold_shift_V": -0.353, "largest_force_left_eV_per_angstrom": 0.1, "dopants": {"Nb": {"effective_coordination_number": 5.15, "oxygen_bond_angstrom": 1.95, "share_of_its_oxygens_on_Si": 0.09, "share_of_its_oxygens_on_Hf": 0.51}}, "Si_O_Si_bridges": 46, "oxygens_on_one_Si": 4, "O_O_bonds": 0}, "structure_from_the_learned_potentials": {"cell_angstrom": [10.5, 10.5, 31.0], "elements": "O O O O Si O O Si O Si O Si O O O O O Si Si O O Si Si Si O Si O O O Si O O O Si Si O O O Si O Si O O Si O Si O O Si O O O O O Si O O O O O O Si O Si Si O O O Si O O Si O O Hf O O O O O Hf O Hf Hf O O O Hf Hf O Hf Hf O O Hf Hf O O O O O O O O O Hf O O Hf Hf O O O O O O O Hf O O O Hf Hf Hf O Hf Hf O O O Hf O O O Hf O O O Hf O Hf O Hf O O O Nb Nb Nb O O O O Nb O O Nb O Nb O O O O O O O O O Nb O O Nb Nb O Nb O Nb O O O Nb O O O O O", "tags": "111010101100111010101010011111110101000001110000000000011001110011110001112212122212112122222111111122121221212212112121112111222212211221112122111111111111111111111111111111111111111111", "positions_angstrom": [[2.698, 5.611, 11.355], [7.657, 8.029, 9.777], [9.661, 2.255, 11.864], [5.884, 2.443, 5.433], [0.434, 2.687, 10.945], [0.564, 1.267, 5.348], [7.069, 2.109, 12.135], [8.22, 1.629, 8.234], [8.953, 5.964, 9.114], [3.914, 5.218, 10.328], [4.979, 0.571, 7.199], [3.121, 4.092, 7.616], [6.884, 10.178, 11.072], [0.751, 9.365, 9.92], [1.316, 7.848, 11.959], [8.508, 2.124, 5.194], [9.294, 9.001, 11.5], [9.2, 8.319, 5.811], [1.569, 8.303, 8.966], [8.0, 7.351, 5.205], [5.599, 1.314, 9.481], [5.835, 0.018, 8.452], [7.722, 8.775, 11.243], [1.862, 1.843, 8.711], [3.276, 1.653, 5.565], [4.436, 7.792, 8.99], [8.32, 2.017, 9.761], [3.192, 4.971, 8.924], [0.015, 3.926, 9.958], [1.314, 6.457, 11.137], [8.178, 4.313, 11.062], [1.194, 6.825, 9.54], [7.012, 6.582, 7.482], [9.445, 5.088, 10.364], [3.934, 6.487, 6.103], [3.102, 8.58, 9.42], [9.583, 1.3, 7.43], [5.411, 6.386, 5.409], [4.66, 1.943, 6.383], [0.157, 7.94, 5.161], [6.974, 6.236, 5.88], [0.666, 10.084, 12.823], [3.139, 1.973, 9.667], [8.236, 2.692, 11.218], [1.915, 0.639, 7.619], [9.534, 1.0, 5.827], [1.792, 3.168, 7.748], [2.84, 7.321, 5.244], [8.152, 7.243, 8.442], [7.395, 0.229, 8.045], [2.162, 9.77, 5.358], [4.149, 7.168, 7.545], [7.429, 4.682, 5.562], [3.195, 5.057, 6.328], [1.643, 8.293, 5.741], [1.537, 3.021, 12.08], [4.812, 6.587, 10.051], [9.048, 9.944, 5.56], [7.467, 2.858, 7.475], [7.162, 8.17, 12.648], [4.712, 3.81, 10.661], [6.172, 0.744, 12.103], [4.41, 3.12, 7.472], [1.981, 0.748, 5.974], [4.545, 2.172, 10.385], [0.733, 1.57, 9.824], [5.499, 9.009, 8.837], [8.945, 9.688, 14.374], [7.337, 3.072, 5.867], [9.196, 7.953, 7.414], [1.437, 8.235, 7.338], [0.39, 9.117, 11.517], [5.546, 2.777, 20.668], [0.485, 8.534, 22.194], [2.224, 0.523, 25.411], [0.472, 6.922, 25.835], [10.087, 4.103, 16.99], [2.228, 9.77, 23.826], [1.98, 8.647, 20.1], [5.725, 9.777, 23.823], [9.223, 0.524, 25.409], [5.725, 7.25, 24.024], [5.681, 9.79, 21.572], [5.724, 0.527, 25.407], [5.785, 0.484, 19.757], [3.983, 8.666, 22.224], [5.724, 2.0, 24.017], [7.527, 7.372, 20.473], [7.476, 8.364, 24.307], [7.475, 4.482, 25.78], [5.724, 5.776, 25.412], [0.476, 3.109, 24.309], [3.976, 4.481, 25.783], [0.376, 3.239, 21.971], [5.991, 1.13, 16.891], [9.278, 9.959, 21.698], [3.93, 3.983, 22.287], [1.505, 5.117, 13.973], [7.68, 4.315, 17.431], [4.024, 0.626, 21.451], [0.474, 4.479, 25.78], [9.225, 7.245, 24.014], [7.564, 3.278, 22.155], [7.478, 6.924, 25.834], [7.54, 8.592, 22.197], [7.475, 3.114, 24.306], [2.224, 7.242, 24.02], [2.638, 5.077, 17.866], [3.973, 8.362, 24.31], [9.149, 4.627, 21.723], [7.475, 9.732, 25.782], [0.473, 9.729, 25.777], [0.44, 4.2, 19.367], [2.225, 1.992, 24.019], [2.581, 2.978, 20.303], [9.262, 8.533, 20.275], [3.972, 6.922, 25.839], [2.4, 9.857, 21.672], [9.226, 1.996, 24.019], [8.981, 6.452, 16.359], [0.649, 0.532, 21.804], [2.109, 4.524, 21.64], [3.974, 3.113, 24.308], [2.51, 9.564, 18.271], [5.155, 5.631, 20.136], [0.756, 1.904, 20.346], [2.224, 5.773, 25.412], [5.724, 4.528, 23.825], [3.974, 1.672, 25.835], [3.976, 9.731, 25.784], [5.794, 4.455, 21.701], [7.473, 1.674, 25.832], [9.222, 9.773, 23.824], [8.663, 9.162, 17.4], [7.321, 1.838, 20.151], [9.225, 4.522, 23.822], [0.474, 1.671, 25.838], [9.296, 6.039, 20.259], [0.547, 7.247, 20.569], [8.488, 3.698, 19.828], [9.224, 5.775, 25.406], [7.376, 5.823, 21.793], [0.475, 8.359, 24.306], [2.227, 4.521, 23.827], [4.529, 1.672, 15.478], [0.182, 6.766, 18.389], [1.401, 3.682, 17.762], [7.18, 9.17, 14.412], [8.342, 3.649, 15.665], [9.968, 0.784, 16.084], [7.656, 6.532, 18.48], [9.705, 3.453, 14.346], [1.618, 1.306, 14.455], [3.87, 6.164, 18.862], [6.659, 7.533, 15.41], [6.139, 0.014, 13.528], [0.433, 10.219, 14.72], [7.789, 1.214, 18.105], [9.555, 0.424, 17.891], [7.472, 0.541, 21.676], [2.11, 10.186, 16.217], [7.324, 2.176, 15.651], [2.321, 0.568, 19.701], [7.128, 4.912, 15.075], [5.901, 8.388, 20.187], [3.569, 7.858, 18.228], [10.338, 5.847, 11.502], [2.46, 6.047, 20.324], [9.956, 7.886, 17.026], [2.814, 2.362, 17.824], [4.68, 1.323, 11.776], [2.844, 1.467, 16.073], [4.172, 1.691, 19.551], [9.379, 0.879, 20.042], [9.143, 5.038, 18.531], [0.48, 5.786, 21.993], [6.853, 6.146, 16.613], [0.465, 9.533, 18.104], [6.497, 9.966, 15.998], [4.089, 0.312, 17.762], [1.06, 3.47, 13.926], [5.196, 5.874, 17.352], [0.469, 8.454, 15.509], [5.324, 2.5, 18.277], [0.373, 1.854, 18.288], [1.813, 3.242, 15.822]]}, "structure_after_r2SCAN": {"cell_angstrom": [10.5, 10.5, 31.0], "elements": "O O O O Si O O Si O Si O Si O O O O O Si Si O O Si Si Si O Si O O O Si O O O Si Si O O O Si O Si O O Si O Si O O Si O O O O O Si O O O O O O Si O Si Si O O O Si O O Si O O Hf O O O O O Hf O Hf Hf O O O Hf Hf O Hf Hf O O Hf Hf O O O O O O O O O Hf O O Hf Hf O O O O O O O Hf O O O Hf Hf Hf O Hf Hf O O O Hf O O O Hf O O O Hf O Hf O Hf O O O Nb Nb Nb O O O O Nb O O Nb O Nb O O O O O O O O O Nb O O Nb Nb O Nb O Nb O O O Nb O O O O O", "tags": "111010101100111010101010011111110101000001110000000000011001110011110001112212122212112122222111111122121221212212112121112111222212211221112122111111111111111111111111111111111111111111", "positions_angstrom": [[2.729, 5.691, 11.327], [7.681, 8.051, 9.77], [9.695, 2.287, 11.846], [5.884, 2.443, 5.433], [0.449, 2.724, 10.911], [0.564, 1.267, 5.348], [7.092, 2.127, 12.114], [8.22, 1.629, 8.234], [8.947, 5.975, 9.119], [3.929, 5.232, 10.315], [4.979, 0.571, 7.199], [3.121, 4.092, 7.616], [6.877, 10.203, 11.03], [0.809, 9.415, 9.844], [1.28, 7.906, 11.929], [8.508, 2.124, 5.194], [9.342, 9.181, 11.405], [9.2, 8.319, 5.811], [1.599, 8.302, 8.947], [8.0, 7.351, 5.205], [5.597, 1.322, 9.474], [5.835, 0.018, 8.452], [7.782, 8.847, 11.197], [1.862, 1.843, 8.711], [3.276, 1.653, 5.565], [4.462, 7.779, 8.985], [8.33, 2.02, 9.758], [3.186, 4.97, 8.927], [0.0, 3.942, 9.917], [1.319, 6.498, 11.132], [8.196, 4.329, 11.069], [1.174, 6.846, 9.534], [7.012, 6.582, 7.482], [9.454, 5.105, 10.36], [3.934, 6.487, 6.103], [3.125, 8.542, 9.443], [9.583, 1.3, 7.43], [5.411, 6.386, 5.409], [4.66, 1.943, 6.383], [0.157, 7.94, 5.161], [6.974, 6.236, 5.88], [0.808, 10.238, 12.66], [3.138, 1.959, 9.668], [8.263, 2.709, 11.206], [1.915, 0.639, 7.619], [9.534, 1.0, 5.827], [1.792, 3.168, 7.748], [2.84, 7.321, 5.244], [8.152, 7.243, 8.442], [7.395, 0.229, 8.045], [2.162, 9.77, 5.358], [4.149, 7.168, 7.545], [7.429, 4.682, 5.562], [3.195, 5.057, 6.328], [1.643, 8.293, 5.741], [1.61, 3.113, 11.964], [4.865, 6.568, 10.024], [9.048, 9.944, 5.56], [7.467, 2.858, 7.475], [7.317, 8.225, 12.622], [4.704, 3.812, 10.66], [6.193, 0.77, 12.073], [4.41, 3.12, 7.472], [1.981, 0.748, 5.974], [4.543, 2.177, 10.376], [0.728, 1.582, 9.816], [5.51, 9.006, 8.829], [9.14, 9.821, 14.28], [7.337, 3.072, 5.867], [9.196, 7.953, 7.414], [1.437, 8.235, 7.338], [0.438, 9.213, 11.43], [5.85, 2.956, 20.402], [0.781, 8.658, 21.96], [2.524, 0.656, 25.179], [0.772, 7.055, 25.604], [10.387, 4.278, 16.788], [2.528, 9.903, 23.595], [2.269, 8.776, 19.872], [6.025, 9.91, 23.592], [9.524, 0.657, 25.177], [6.025, 7.383, 23.792], [5.979, 9.938, 21.326], [6.024, 0.66, 25.176], [6.098, 0.68, 19.482], [4.288, 8.804, 21.984], [6.024, 2.133, 23.786], [7.811, 7.502, 20.261], [7.776, 8.497, 24.075], [7.775, 4.615, 25.549], [6.024, 5.91, 25.18], [0.776, 3.242, 24.077], [4.276, 4.614, 25.552], [0.677, 3.372, 21.742], [6.243, 1.229, 16.791], [9.57, 10.068, 21.477], [4.224, 4.119, 22.046], [1.662, 5.302, 13.798], [7.968, 4.407, 17.259], [4.328, 0.76, 21.206], [0.775, 4.612, 25.549], [9.525, 7.378, 23.783], [7.861, 3.401, 21.906], [7.778, 7.057, 25.602], [7.835, 8.718, 21.967], [7.776, 3.247, 24.075], [2.525, 7.376, 23.789], [2.97, 5.151, 17.699], [4.274, 8.495, 24.079], [9.45, 4.769, 21.502], [7.775, 9.865, 25.55], [0.773, 9.862, 25.546], [0.773, 4.411, 19.162], [2.525, 2.126, 23.788], [2.86, 3.112, 20.078], [9.549, 8.66, 20.043], [4.273, 7.055, 25.607], [2.699, 9.98, 21.446], [9.526, 2.129, 23.788], [9.217, 6.599, 16.199], [0.941, 0.655, 21.606], [2.403, 4.66, 21.415], [4.274, 3.246, 24.077], [2.767, 9.688, 18.05], [5.442, 5.827, 19.956], [1.042, 2.014, 20.157], [2.524, 5.906, 25.181], [6.024, 4.661, 23.594], [4.274, 1.806, 25.603], [4.276, 9.864, 25.552], [6.077, 4.606, 21.474], [7.774, 1.807, 25.601], [9.522, 9.906, 23.592], [8.909, 9.331, 17.236], [7.63, 2.013, 19.998], [9.526, 4.655, 23.591], [0.775, 1.804, 25.607], [9.597, 6.189, 20.049], [0.848, 7.369, 20.353], [8.847, 3.835, 19.609], [9.524, 5.908, 25.175], [7.681, 5.949, 21.574], [0.776, 8.492, 24.074], [2.527, 4.654, 23.596], [4.814, 1.758, 15.312], [0.441, 6.91, 18.154], [1.667, 3.812, 17.573], [7.368, 9.274, 14.34], [8.558, 3.708, 15.507], [10.209, 0.977, 15.918], [7.926, 6.622, 18.299], [9.92, 3.585, 14.2], [1.836, 1.431, 14.28], [4.148, 6.307, 18.659], [6.856, 7.629, 15.297], [6.217, 0.034, 13.496], [0.629, 10.368, 14.557], [8.069, 1.429, 17.934], [9.803, 0.57, 17.723], [7.76, 0.67, 21.468], [2.352, 10.316, 16.015], [7.536, 2.242, 15.466], [2.583, 0.688, 19.501], [7.373, 4.994, 14.9], [6.225, 8.573, 19.925], [3.812, 7.974, 17.975], [10.36, 5.848, 11.499], [2.75, 6.198, 20.121], [10.199, 8.053, 16.816], [3.018, 2.42, 17.617], [4.693, 1.336, 11.774], [3.114, 1.582, 15.851], [4.424, 1.848, 19.315], [9.675, 0.978, 19.839], [9.447, 5.215, 18.309], [0.776, 5.918, 21.782], [7.1, 6.212, 16.428], [0.722, 9.675, 17.897], [6.727, 10.044, 15.953], [4.351, 0.42, 17.586], [1.27, 3.642, 13.81], [5.462, 5.943, 17.185], [0.721, 8.586, 15.308], [5.471, 2.711, 18.016], [0.602, 2.037, 18.118], [2.141, 3.396, 15.613]]}, "run_times": ["melt and quench of 2 cells with the learned potential PET-MAD, 64 runs (186 atoms): 3,165 to 6,610 s each on 4 vCPUs (AMD EPYC, Intel Xeon).", "r²SCAN relaxation, 128 runs (186 atoms): 113 to 1,153 s each on 16 vCPUs (AMD EPYC, Intel Xeon).", "HSE06 single point, 4 runs (186 atoms): 591 to 1,228 s each on 16 vCPUs (AMD EPYC, Intel Xeon)."]}